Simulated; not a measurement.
{"formula": "CaCo2GeN", "space_group": "Cmcm", "property": "magnetocrystalline anisotropy and orbital moments", "method": {"name": "r²SCAN with spin–orbit coupling, in the projected form, by second variation, summed by tetrahedra, without the spins' canting", "program": "dft", "known_error": "On 20 ferromagnetic metals in our tests, given their measured structures and orders, it had the measured easy direction for 16 and the anisotropy constant within a factor of two for 10, but another order can reverse its sign. r²SCAN has no unique form for spins that can tilt. On 60 random magnets with small cells, in the DFT code but with smearing, older PAW data and coarser k-meshes, the spin–orbit part in its multicollinear form, which we trust less, differed from the projected form's by a median of 21%, and had the other sign for 6."}, "notes": ["In the calculated order, spins are opposed in all of the Co–Co pairs at 2.65 Å and in none at 2.81 Å. The real crystal's pattern can be another.", "The anisotropy is for 0 K, and includes the dipolar energy. We haven't tested the orbital moments against measurements.", "The remaining notes are on the crystal's structure and ground state.", "r²SCAN can give a metal moments that are too large, or that the real one lacks, and can choose the wrong order."], "values": {"anisotropy_constant_MJ_per_m3": 0.072, "anisotropy_energy_meV_per_magnetic_atom": 0.015, "easy_axis": "c", "hard_axis": "b", "direction_is_clear_of_the_k_point_error": true, "orbital_moments_μB": {"spins along c": {"Co": 0.058}, "spins along a": {"Co": 0.051}}}, "structure": {"cell": {"a": 3.701, "b": 10.757, "c": 6.786}, "sites": [["Ca", "4c", 0, 0.4541, 0.25], ["Co", "8f", 0, 0.1582, 0.0548], ["Ge", "4c", 0, 0.7304, 0.25], ["N", "4a", 0, 0, 0]], "relaxed_in": "r²SCAN", "starting_structure": "a calculated one from the Alexandria database"}, "ground_state": {"method": "r²SCAN", "program": "dft", "energy_above_hull_meV_per_atom": 0, "magnetic_order": "antiferromagnetic"}, "notes_on_the_results": {"notes": ["Spin–orbit coupling is added to the collinear state by second variation. In r²SCAN the spin moments within atomic spheres are Co ±1.06 μB.", "The easiest direction is c. Spins along a cost 0.0153 meV per magnetic atom more, and along b, the hardest, 0.0622. The barrier between the first two is K = 0.072 MJ/m³, to within about 0.017 from the k-points and how they are summed.", "In meV per magnetic atom, the energy along a less that along c is made of +0.0279 from spin–orbit coupling in second variation with smearing, −0.0011 from removing the smearing and −0.0115 from the dipolar fields between the atoms (without a sample's shape). Half the change in each element's spin–orbit energy is Ca +0.0007, Co +0.0005, Ge +0.0294, N −0.0011. That splits what two elements cause together equally between them, and would add up to the first part if second order were exact.", "Orbital moments are means over a site's atoms, projected on orthogonalised (Löwdin) atomic orbitals, in second variation, and positive where parallel to the atom's spin.", "The dipolar part is summed over the spin density of the run without spin–orbit coupling. It leaves out each atom's field on itself, taking an atom to be all the points that lie nearest to it. With touching spheres as the atoms, it would be −0.0106 meV per magnetic atom, in place of −0.0115.", "In its projected form, r²SCAN sees the spin density only along the direction that is being tested, so a tilt of the spins away from that direction has no exchange field. Symmetry lets the spins cant when they lie along some of these directions. The projected form leaves out the energy of that canting, which can exceed the whole anisotropy, and reverse its sign.", "The finest k-mesh has 1,296 points. The directions' energies are summed on it by tetrahedra, which have no smearing but converge more slowly with the k-mesh. The density, the spin and orbital moments and the elements' shares have a Gaussian smearing of 0.1 eV. The PAW data and the cutoff, of 561 eV, are the defaults of the DFT code."]}, "run_times": {"this_property": ["r²SCAN single point (20 atoms, 162 k-points, spin-polarised): 28 s on 8 vCPUs (Intel Xeon).", "NumPy and SciPy, dipolar sum over the spin density: 8 s on 8 vCPUs (Intel Xeon).", "r²SCAN single point with force-theorem magnetic anisotropy, continued from the converged state (20 atoms, 162 k-points, 1,296-point k-mesh for the non-self-consistent bands, spin-polarised): 8.0 min on 8 vCPUs (Intel Xeon).", "Together these used 69 vCPU-minutes."]}}